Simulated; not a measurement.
{"formula": "Ni3Mo2O8(TeO3)", "space_group": "C2/m", "property": "lattice thermal conductivity", "of": {"temperature_K": 600}, "method": {"name": "the phonons' Boltzmann equation with three-phonon, four-phonon and isotope scattering but none by spins, and wave-like tunnelling between branches, on forces from r²SCAN+U", "program": "The DFT code, phono3py 4.13 and FourPhonon 1.3, with our own scripts for the force constants", "known_error": "In our test of r²SCAN near 300 K on 44 crystals that are bonded in three dimensions, it lay typically 13% above single crystals' measured values and 50% above polycrystals', and one in ten was off by a factor of 2. None of those was a metal or a magnet, or held hydrogen."}, "notes": ["The conductivity is a mean over directions, for the perfect lattice as it is at 0 K, whether or not that survives to this temperature.", "The force constants were fitted to the forces in 36 randomly displaced supercells, with Born charges found by perturbation theory with PBEsol+U, on the crystal as relaxed in that, with a U of 4.38 eV on Mo and 6.2 eV on Ni.", "The forces are those of the antiferromagnetic state that was calculated, at 0 K. Heat that the spins carry is left out, and so is their scattering of phonons. That scattering would lower the lattice's part, above all where the spins are disordered. In our test at 300 K, MnF₂, MnO and MnTe, and NiO and Fe₂O₃ with a U, came out at 0.7 to 1.4 times their measured conductivities, but Cr₂O₃ at 3.4 times.", "The strongest bonds set the cubic forces' share, which says little of a loosely held atom.", "The carriers' medians are weighted by the heat that each mode carries, and that of the free path needn't be the product of the other two. These medians follow whichever modes still carry the heat, so more scattering can raise them.", "Branches are counted from the lowest at each wavevector.", "The phonons' mesh has 150 wavevectors, and a listed mode's share of the heat is that of all its equivalent wavevectors together. The modes nearest Γ also stand for the longer waves that the mesh misses, so their shares, and those of the lowest frequencies, depend on the mesh.", "Tunnelling between branches is in the conductivity, and is left out of the shares of the heat and of the medians.", "An element's sites are numbered in the order in which the structure lists them.", "The heat capacity and the diffusivity too are the vibrations' alone.", "Wavevectors q are in the reciprocal axes of the conventional cell.", "The values leave out spin–orbit coupling.", "The remaining notes are on the crystal's structure and ground state.", "In our tests on oxides of divalent Mn or Ni, the gap in r²SCAN with a U was mostly too narrow, by up to 1.8 eV.", "r²SCAN+U can choose the wrong magnetic order, or give one to a crystal that really has none."], "structure": {"cell": {"a": 9.581, "b": 8.772, "c": 10.097, "beta": 103.41}, "sites": [["Ni", "4i", 0.2391, 0, 0.8901], ["Ni", "8j", 0.2379, 0.1755, 0.6322], ["Mo", "4g", 0, 0.2856, 0], ["Mo", "4i", 0.4667, 0, 0.2628], ["Te", "4i", 0.0841, 0, 0.3154], ["O", "4i", 0.1191, 0, 0.692], ["O", "4i", 0.3682, 0, 0.6052], ["O", "4i", 0.3943, 0, 0.0642], ["O", "8j", 0.1157, 0.1633, 0.9429], ["O", "8j", 0.1195, 0.3461, 0.1698], ["O", "8j", 0.1269, 0.3436, 0.6969], ["O", "8j", 0.1349, 0.1657, 0.4325]], "relaxed_in": "r²SCAN+U (U = 2.4 eV on Ni and 2.7 eV on Mo)", "starting_structure": "a measured one from the Crystallography Open Database"}, "values": {"conductivity_W_per_m_K": 2.5, "conductivity_by_axis_W_per_m_K": {"a": 2.8, "b": 2.6, "c": 2.1}, "principal_conductivities_W_per_m_K": [2.1, 2.6, 2.8], "isotopically_pure_conductivity_W_per_m_K": 2.5, "conductivity_in_100_nm_grains_W_per_m_K": 2.1, "conductivity_by_axis_within_one_100_nm_grain_W_per_m_K": {"a": 2.2, "b": 2.3, "c": 1.7}, "frequency_below_which_heat_is_carried_in_100_nm_grains_cm-1": {"50%": 62, "90%": 167}, "percent_of_heat_by_the_lowest_three_branches_in_100_nm_grains": 68, "lattice_thermal_diffusivity_mm2_per_s": 0.8, "isochoric_heat_capacity_MJ_per_m3_K": 3.13, "heat_carriers": {"median_free_path_nm": 19, "median_speed_km_per_s": 2.8, "median_lifetime_ps": 5.9, "percent_of_heat_capacity_that_carries_half_the_heat": 0.56}, "frequency_below_which_heat_is_carried_cm-1": {"50%": 57, "90%": 133}, "percent_of_heat_by_frequency_cm-1": {"0 to 50": 42, "50 to 75": 30, "75 to 100": 13, "100 to 125": 5, "125 to 150": 2, "150 to 175": 2, "175 to 200": 1, "200 to 225": 1, "225 to 250": 1, "over 250": 4}, "percent_of_heat_by_branch": {"1": 28, "2": 23, "3": 23, "4": 4, "5": 5, "6": 1, "7 to 102": 14}, "modes_that_carry_the_most_heat": [{"branch": 3, "at": "q = (1/5, 0, 0)", "equivalent_wavevectors": 2, "frequency_cm-1": 43, "speed_km_per_s": 5.9, "lifetime_ps": 20, "percent_of_heat": 6.5}, {"branch": 3, "at": "q = (0, 1/5, 0)", "equivalent_wavevectors": 2, "frequency_cm-1": 44, "speed_km_per_s": 5.6, "lifetime_ps": 12, "percent_of_heat": 3.8}, {"branch": 1, "at": "q = (0, 1/5, 1/3)", "equivalent_wavevectors": 4, "frequency_cm-1": 42, "speed_km_per_s": 3.0, "lifetime_ps": 15, "percent_of_heat": 3.3}, {"branch": 3, "at": "q = (1/5, 1/5, 0)", "equivalent_wavevectors": 4, "frequency_cm-1": 63, "speed_km_per_s": 5.3, "lifetime_ps": 5.2, "percent_of_heat": 2.7}, {"branch": 1, "at": "q = (1/5, 1/5, −1/3)", "equivalent_wavevectors": 4, "frequency_cm-1": 40, "speed_km_per_s": 2.7, "lifetime_ps": 16, "percent_of_heat": 2.6}, {"branch": 3, "at": "q = (1/5, 0, −1/3)", "equivalent_wavevectors": 2, "frequency_cm-1": 58, "speed_km_per_s": 4.4, "lifetime_ps": 8.4, "percent_of_heat": 2.5}, {"branch": 2, "at": "q = (1/5, 1/5, 0)", "equivalent_wavevectors": 4, "frequency_cm-1": 32, "speed_km_per_s": 3.0, "lifetime_ps": 13, "percent_of_heat": 2.3}, {"branch": 1, "at": "q = (1/5, 1/5, 0)", "equivalent_wavevectors": 4, "frequency_cm-1": 31, "speed_km_per_s": 3.0, "lifetime_ps": 13, "percent_of_heat": 2.2}], "heat_capacity_weighted_anharmonic_linewidth_percent_of_frequency": 3.8, "cubic_forces_at_classical_thermal_displacements_percent_of_harmonic": 20, "four_phonon_percent_of_heat_carrying_phonons_scattering": 10, "tunnelling_percent_of_conductivity": 22}, "ground_state": {"method": "r²SCAN+U", "program": "dft", "energy_above_hull_meV_per_atom": 0, "magnetic_order": "antiferromagnetic"}, "notes_on_the_results": {"notes": ["The direction of the lowest principal value lies 4° from c.", "The conductivity would be 10% higher without four-phonon scattering, and unchanged in the relaxation-time approximation.", "Our own correction for the longest sound waves, which phono3py's mesh samples poorly, gives 14% of the conductivity.", "The grains' walls are taken to scatter every phonon. The conductivity in grains includes 0.55 W/(m K) of tunnelling, which was calculated again with the walls' scattering added to the modes' widths. The values by axis within one grain include tunnelling.", "Tunnelling isn't calculated again for the mean values without four-phonon scattering and with one isotope of each element, but is held at 0.55 W/(m K).", "By the fitted force constants, the lowest optical mode at Γ is 79 cm⁻¹, moving the atoms mostly along b, with 39% of its kinetic energy on Mo (29% on Mo2), 27% on Ni (19% on Ni2) and 26% on O; and the lowest mode of the waves that double the cell, at q = (0, 0, 1/2), is 45 cm⁻¹, moving the atoms mostly along b, with 35% of its kinetic energy on Te, 25% on Ni (23% on Ni2), 21% on O and 19% on Mo (16% on Mo2). A mode can be low because its atoms are heavy, so these shares needn't show which atom is held most loosely.", "A separate calculation of its harmonic spectrum, by frozen waves, found no imaginary mode at its own wavevectors."]}, "run_times": {"this_property": ["Drawing of randomly displaced supercells: 9 s on 4 vCPUs (AMD EPYC).", "r²SCAN+U single point, 40 runs (spin-polarised): from 85 s (204 atoms, 2 k-points) to 12 min (340 atoms, 4 k-points) on 16 vCPUs (AMD EPYC), summing to 2.1 h.", "PBEsol+U single point, 2 runs (68 atoms, spin-polarised): 20 s (15 k-points) and 52 s (60 k-points) on 16 vCPUs (AMD EPYC).", "PBEsol+U relaxation (68 atoms, 15 k-points, spin-polarised, 6 steps): 35 s on 16 vCPUs (AMD EPYC).", "PBEsol+U single point with band energies, 2 runs (68 atoms, 60 k-points, spin-polarised): 2.2 min (bands at 59 k-points) and 2.7 min (bands at 62 k-points) on 16 vCPUs (AMD EPYC).", "PBEsol+U DFPT permittivity and Born charges with their ground state (68 atoms, 3×3×3 k-mesh, further k-points of its own for the field's response, spin-polarised): 6.3 min on 16 vCPUs (AMD EPYC).", "phono3py and FourPhonon, phonon Boltzmann transport with three-phonon scattering and randomly sampled four-phonon processes, after a fit of force constants to given forces (34 atoms, 150 three-phonon q-points): 17 min on 16 vCPUs (AMD EPYC).", "Together these used 42 vCPU-hours."]}}